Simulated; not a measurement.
{"material": "amorphous SiO₂/largely crystalline HfO₂ with an oxide layer of 75% Nd and 25% Sr", "family": "dipole layers between amorphous silica and largely crystalline hafnia", "design": {"dopant": "Nd", "codopant": "Sr", "share": 25}, "added_cations_1e14_per_cm2": {"Nd": 5.44, "Sr": 1.81}, "method": "Learned potentials made this structure. NEP89 quenched the two films, and PET-MAD relaxed them, and then, with every mass set to 25 u, melted the middle of the stack at 5000 K, held it at 3200 K for 4.5 ps, cooled it to 1400 K in 9 ps and then to 100 K, and relaxed it. r²SCAN in our DFT code at 500 eV (PAW, Γ point, dipole correction) then relaxed it for up to 12 steps, towards 0.12 eV/Å. Atoms tagged 0 stayed where the potentials put them, and those tagged 2 moved as one body. The undoped stacks' and crystalline oxides' values were calculated beforehand in our DFT code, with the same PAW files. A threshold shift is the vacuum step of a blank, which is the same stack with a layer of HfO₂, less this stack's. The learned potential is poor for open 4f shells, so it melted La in place of Nd, and only the DFT relaxation tells the two apart. There Nd is trivalent, with its 4f electrons held in the core, so their levels are left out of the gap.", "check_against_measurements": "This method missed its check: for six elements, differences between mean shifts were 0.32 V off, where 0.25 was allowed and predicting no change gives 0.44. That supports a large change's direction, and not its size. The other quantities are unchecked. No measured shift was compared for Nd. Measured with Sr alone, in other stacks: the most negative of five caps of unknown dose (Kirsch et al., Applied Physics Letters, 2008), whose shifts were 0.25 to 0.6 V in size (Sivasubramani et al., VLSI Symposium 2007).", "limits": "There is no silicon channel, gate metal or fixed charge, and the layer was put at the interface by hand. The potentials have no explicit long-range electrostatics. PET-MAD's energies favour large dipoles more than r²SCAN's do, so it probably exaggerates differences between layers. The slab's free faces can set its gap. The melt's height is fixed by an assumed volume for each oxide, which the added thickness mostly repeats.", "note": "This is one small glass. Its step scatters from glass to glass by 0.6 to 1.2 V, depending on the layer, so only the mean of many is a prediction. A state's shares are as our DFT code divides it among the atoms, and another division would give other shares.", "caution": "Some of these results are doubtful; see the notes after them.", "zero_of_the_shifts": "The blank only adds HfO₂ to HfO₂, which should shift nothing, yet its vacuum step lies 0.26 ± 0.05 V from that of the stack with no layer, for an unknown cause. So the zero of these shifts is unsure by about that much, and those from the blank were mostly more negative than the measured ones.", "threshold_shift_of_all_cells_V": {"mean": -0.916, "standard_error": 0.079, "cells": 127, "mean_from_the_stack_with_no_layer": -0.652}, "r2SCAN": {"vacuum_step_hafnia_less_silica_eV": -2.037, "slab_gap_eV": 3.944, "highest_filled_state_shares": {"Si": 0.02, "O": 0.94, "Hf": 0.0, "Sr": 0.0, "Nd": 0.04}, "lowest_empty_state_shares": {"Si": 0.0, "O": 0.4, "Hf": 0.6, "Sr": 0.0, "Nd": 0.0}, "threshold_shift_V": 0.196, "largest_force_left_eV_per_angstrom": 0.072, "dopants": {"Nd": {"effective_coordination_number": 5.24, "oxygen_bond_angstrom": 2.38, "share_of_its_oxygens_on_Si": 0.63, "share_of_its_oxygens_on_Hf": 0.41}, "Sr": {"effective_coordination_number": 6.22, "oxygen_bond_angstrom": 2.544, "share_of_its_oxygens_on_Si": 0.73, "share_of_its_oxygens_on_Hf": 0.36}}, "Si_O_Si_bridges": 40, "oxygens_on_one_Si": 16, "O_O_bonds": 0}, "structure_from_the_learned_potentials": {"cell_angstrom": [10.5, 10.5, 29.0], "elements": "Si O O O O Si Si O O O Si O Si O O Si Si O Si Si O O O O O O O Si O O Si O O O O O O O Si O Si Si O O Si O Si O O O O Si O O O O Si O O O Si O O Si O O Si O O Si Si Si O O O O Hf O O Hf Hf O O O O O Hf O O O O O Hf O O O Hf O O O O O O Hf O O Hf Hf Hf O O O O O Hf O O Hf Hf Hf O O Hf O O Hf O O O O Hf Hf O O Hf O Hf O Hf Hf O Hf Hf O O Sr O O Nd Nd O Nd O Nd O Nd O O Sr O O Nd O", "tags": "1111101001001000110101010100110100111100100110101001001000011110010110111121112112111211121211222122111121221212211111122222212121221122221222221111111111111111111", "positions_angstrom": [[6.037, 5.219, 15.319], [9.195, 8.185, 14.21], [5.373, 8.681, 9.668], [3.22, 0.038, 11.564], [0.798, 6.842, 15.697], [1.683, 9.349, 5.728], [9.186, 6.885, 9.391], [3.358, 4.165, 8.324], [4.925, 0.256, 5.486], [1.294, 8.895, 14.038], [9.61, 0.079, 5.912], [5.833, 0.377, 7.953], [0.596, 2.766, 12.754], [0.012, 7.313, 8.605], [5.95, 8.423, 5.156], [5.747, 9.278, 8.222], [8.643, 2.043, 9.829], [1.371, 1.831, 11.689], [7.364, 8.308, 6.0], [4.665, 7.803, 16.063], [2.105, 6.207, 7.572], [8.92, 0.444, 10.132], [8.967, 1.576, 5.734], [7.913, 4.411, 12.835], [4.511, 8.769, 7.277], [10.081, 9.541, 12.081], [7.072, 8.589, 7.584], [4.584, 9.181, 5.683], [7.174, 1.98, 13.825], [9.533, 2.361, 12.943], [1.116, 0.447, 8.033], [1.297, 2.861, 14.224], [8.209, 4.13, 6.425], [3.106, 8.949, 5.005], [9.933, 0.226, 14.563], [9.521, 5.786, 10.585], [7.449, 9.454, 12.013], [5.458, 8.67, 14.986], [8.014, 2.541, 6.657], [8.266, 6.064, 8.325], [10.206, 9.381, 13.71], [0.682, 6.831, 7.2], [0.907, 7.991, 6.122], [0.57, 4.287, 12.116], [8.744, 9.618, 11.098], [1.533, 2.036, 8.018], [7.952, 2.825, 12.642], [8.243, 2.182, 8.228], [1.388, 4.995, 9.768], [2.145, 10.183, 7.04], [6.48, 2.259, 6.249], [2.326, 0.974, 10.653], [10.131, 0.107, 7.47], [10.202, 5.732, 6.544], [4.789, 6.18, 15.896], [7.892, 6.78, 5.831], [8.597, 5.654, 6.775], [3.987, 2.076, 7.058], [8.492, 9.428, 5.593], [9.88, 3.152, 9.996], [0.085, 4.511, 10.576], [3.684, 6.482, 9.673], [7.625, 2.437, 11.057], [5.31, 1.259, 6.69], [0.48, 10.253, 5.034], [3.308, 1.947, 9.752], [3.064, 2.584, 8.256], [1.375, 0.102, 9.605], [4.89, 8.168, 17.629], [2.675, 5.5, 8.891], [4.919, 7.273, 10.45], [1.456, 8.292, 15.591], [7.271, 0.224, 20.162], [7.012, 4.422, 16.449], [1.925, 9.311, 22.181], [0.264, 0.157, 20.298], [7.359, 9.83, 18.242], [5.34, 0.071, 18.474], [8.924, 9.311, 22.18], [3.631, 9.408, 18.788], [1.914, 6.712, 19.848], [3.675, 8.985, 23.994], [1.975, 8.184, 18.445], [3.436, 3.427, 16.548], [2.046, 0.234, 18.332], [1.921, 1.339, 21.98], [0.144, 4.16, 18.541], [0.124, 2.746, 20.144], [5.342, 5.344, 18.465], [5.424, 4.06, 22.18], [10.489, 4.329, 16.43], [8.925, 4.063, 22.183], [5.395, 6.75, 19.888], [8.935, 8.304, 17.962], [3.674, 1.292, 23.934], [0.173, 6.544, 23.944], [3.676, 10.424, 22.463], [5.255, 4.101, 14.507], [7.175, 6.543, 23.939], [1.926, 4.063, 22.178], [0.796, 9.418, 16.52], [7.15, 2.758, 20.109], [3.64, 0.202, 20.38], [5.437, 1.549, 19.861], [0.177, 3.733, 23.993], [3.069, 8.082, 15.658], [5.424, 7.839, 23.57], [0.173, 10.426, 22.464], [7.117, 4.18, 18.604], [7.173, 3.733, 23.995], [0.046, 7.94, 20.008], [0.174, 8.987, 23.993], [8.922, 1.339, 21.983], [3.659, 2.678, 19.974], [3.655, 4.057, 18.51], [5.508, 2.823, 18.19], [3.628, 0.682, 15.179], [8.932, 1.661, 19.882], [8.776, 6.957, 19.802], [8.924, 7.839, 23.57], [8.926, 6.59, 21.986], [3.676, 6.543, 23.942], [5.424, 2.588, 23.569], [5.422, 1.338, 21.983], [0.174, 1.293, 23.936], [1.858, 1.582, 19.891], [7.172, 8.984, 23.994], [3.584, 5.416, 20.308], [5.422, 6.586, 21.986], [7.183, 0.439, 16.579], [8.924, 2.588, 23.569], [1.923, 7.84, 23.573], [8.868, 3.011, 18.243], [7.172, 5.494, 20.314], [0.175, 5.178, 22.471], [5.425, 9.31, 22.178], [3.675, 5.177, 22.468], [7.175, 1.292, 23.94], [0.231, 9.38, 18.587], [7.175, 5.175, 22.468], [1.923, 6.59, 21.989], [1.924, 2.588, 23.566], [7.176, 10.426, 22.466], [3.674, 3.734, 23.993], [2.001, 5.384, 18.219], [8.933, 2.259, 15.708], [9.179, 0.331, 18.338], [4.456, 7.668, 11.95], [1.755, 1.229, 16.031], [3.733, 9.308, 13.257], [3.791, 7.96, 20.152], [5.367, 2.152, 15.752], [0.222, 5.433, 20.223], [2.085, 4.855, 15.446], [8.83, 5.59, 18.33], [9.013, 6.451, 16.067], [7.086, 6.293, 14.702], [1.687, 2.82, 18.24], [7.375, 9.979, 14.324], [6.218, 6.338, 10.592], [8.692, 8.189, 10.206], [7.54, 6.589, 12.314], [6.984, 8.004, 19.569]]}, "structure_after_r2SCAN": {"cell_angstrom": [10.5, 10.5, 29.0], "elements": "Si O O O O Si Si O O O Si O Si O O Si Si O Si Si O O O O O O O Si O O Si O O O O O O O Si O Si Si O O Si O Si O O O O Si O O O O Si O O O Si O O Si O O Si O O Si Si Si O O O O Hf O O Hf Hf O O O O O Hf O O O O O Hf O O O Hf O O O O O O Hf O O Hf Hf Hf O O O O O Hf O O Hf Hf Hf O O Hf O O Hf O O O O Hf Hf O O Hf O Hf O Hf Hf O Hf Hf O O Sr O O Nd Nd O Nd O Nd O Nd O O Sr O O Nd O", "tags": "1111101001001000110101010100110100111100100110101001001000011110010110111121112112111211121211222122111121221212211111122222212121221122221222221111111111111111111", "positions_angstrom": [[5.944, 5.088, 14.943], [9.217, 8.104, 13.959], [5.362, 8.673, 9.658], [3.231, -0.04, 11.504], [0.823, 6.639, 15.264], [1.683, 9.349, 5.728], [9.181, 6.882, 9.366], [3.358, 4.165, 8.324], [4.925, 0.256, 5.486], [1.343, 8.773, 13.736], [9.61, 0.079, 5.912], [5.833, 0.377, 7.953], [0.483, 2.647, 12.602], [0.012, 7.313, 8.605], [5.95, 8.423, 5.156], [5.747, 9.278, 8.222], [8.623, 2.059, 9.792], [1.342, 1.759, 11.59], [7.364, 8.308, 6.0], [4.621, 7.613, 15.826], [2.105, 6.207, 7.572], [8.94, 0.474, 10.076], [8.967, 1.576, 5.734], [7.878, 4.387, 12.704], [4.511, 8.769, 7.277], [10.119, 9.468, 11.855], [7.072, 8.589, 7.584], [4.584, 9.181, 5.683], [7.086, 1.919, 13.634], [9.416, 2.269, 12.718], [1.116, 0.447, 8.033], [1.108, 2.651, 14.106], [8.209, 4.13, 6.425], [3.106, 8.949, 5.005], [10.035, 0.148, 14.303], [9.522, 5.821, 10.6], [7.457, 9.464, 11.877], [5.478, 8.568, 14.891], [8.014, 2.541, 6.657], [8.266, 6.064, 8.325], [10.245, 9.284, 13.458], [0.682, 6.831, 7.2], [0.907, 7.991, 6.122], [0.544, 4.223, 12.107], [8.742, 9.612, 10.958], [1.533, 2.036, 8.018], [7.84, 2.809, 12.476], [8.243, 2.182, 8.228], [1.38, 5.001, 9.775], [2.145, 10.183, 7.04], [6.48, 2.259, 6.249], [2.349, 0.91, 10.605], [10.131, 0.107, 7.47], [10.202, 5.732, 6.544], [4.657, 6.015, 15.537], [7.892, 6.78, 5.831], [8.597, 5.654, 6.775], [3.987, 2.076, 7.058], [8.492, 9.428, 5.593], [9.845, 3.183, 9.994], [0.066, 4.529, 10.568], [3.652, 6.49, 9.711], [7.5, 2.441, 10.908], [5.31, 1.259, 6.69], [0.48, 10.253, 5.034], [3.32, 1.917, 9.736], [3.064, 2.584, 8.256], [1.392, 0.046, 9.574], [4.803, 7.842, 17.429], [2.675, 5.5, 8.891], [4.986, 7.216, 10.371], [1.443, 8.094, 15.265], [7.105, 0.099, 19.704], [6.894, 4.259, 16.051], [1.781, 9.175, 21.706], [0.132, 0.013, 19.842], [7.222, 9.681, 17.813], [5.179, -0.142, 18.035], [8.78, 9.175, 21.705], [3.482, 9.219, 18.405], [1.776, 6.504, 19.397], [3.532, 8.849, 23.519], [1.847, 7.941, 18.011], [3.314, 3.2, 16.201], [1.923, -0.009, 17.893], [1.777, 1.202, 21.505], [-0.032, 3.992, 18.068], [-0.006, 2.626, 19.724], [5.272, 5.21, 18.024], [5.28, 3.923, 21.705], [10.24, 4.321, 16.001], [8.781, 3.927, 21.708], [5.266, 6.667, 19.406], [8.785, 8.121, 17.475], [3.53, 1.156, 23.459], [0.03, 6.408, 23.47], [3.532, 10.288, 21.988], [5.152, 4.003, 14.1], [7.031, 6.407, 23.464], [1.782, 3.927, 21.703], [0.66, 9.177, 16.138], [7.006, 2.61, 19.689], [3.497, 0.076, 19.92], [5.283, 1.377, 19.379], [0.033, 3.597, 23.518], [3.059, 8.062, 15.442], [5.28, 7.703, 23.095], [0.03, 10.29, 21.989], [7.012, 4.03, 18.183], [7.029, 3.597, 23.52], [-0.099, 7.789, 19.568], [0.03, 8.851, 23.518], [8.778, 1.203, 21.508], [3.433, 2.517, 19.38], [3.66, 3.961, 18.036], [5.414, 2.667, 17.754], [3.65, 0.51, 14.758], [8.791, 1.52, 19.434], [8.638, 6.803, 19.36], [8.78, 7.703, 23.096], [8.782, 6.454, 21.511], [3.532, 6.407, 23.467], [5.28, 2.451, 23.094], [5.278, 1.202, 21.508], [0.03, 1.157, 23.461], [1.656, 1.428, 19.36], [7.029, 8.848, 23.519], [3.477, 5.278, 19.828], [5.278, 6.45, 21.511], [7.049, 0.42, 16.262], [8.781, 2.452, 23.094], [1.78, 7.704, 23.099], [8.711, 2.848, 17.822], [7.037, 5.366, 19.865], [0.031, 5.042, 21.996], [5.282, 9.173, 21.703], [3.532, 5.041, 21.994], [7.031, 1.156, 23.466], [0.08, 9.198, 18.149], [7.031, 5.039, 21.993], [1.779, 6.454, 21.514], [1.781, 2.452, 23.091], [7.032, 10.29, 21.992], [3.53, 3.598, 23.519], [1.863, 5.077, 17.772], [8.893, 2.197, 15.391], [9.042, 0.137, 17.939], [4.776, 7.54, 11.957], [1.675, 0.924, 15.625], [3.751, 9.182, 13.141], [3.622, 7.82, 19.801], [5.264, 2.046, 15.331], [0.081, 5.284, 19.768], [1.88, 4.579, 15.141], [8.7, 5.434, 17.899], [8.975, 6.327, 15.676], [6.983, 6.24, 14.436], [1.149, 2.397, 17.532], [7.377, 9.871, 14.134], [6.263, 6.252, 10.316], [8.618, 8.188, 10.1], [7.433, 6.569, 12.125], [6.889, 7.889, 19.198]]}, "notes_on_the_results": {"known_limit": "Where our DFT code holds a lanthanide's 4f shell in the core, it uses pslibrary's PAW files with an added f projector. That projector was set by agreement with VASP, so a repeat in VASP isn't wholly independent. "}, "run_times": ["melt and quench of 2 cells with the learned potential PET-MAD, 64 runs (163 atoms): 2,033 to 6,012 s each on 4 vCPUs (AMD EPYC, Intel Xeon).", "r²SCAN relaxation in our DFT code, 127 runs (163 atoms): 137 to 803 s each on 16 vCPUs (AMD EPYC, Intel Xeon).", "HSE06 single point in our DFT code, 4 runs (163 atoms): 498 to 912 s each on 16 vCPUs (AMD EPYC, Intel Xeon)."]}